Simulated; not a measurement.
{"formula": "TbNi2Si2", "space_group": "I4/mmm", "property": "phonon-limited electrical resistivity", "method": {"name": "Harmonic phonons and their coupling to the electrons by linear response in r²SCAN, without spin–orbit coupling, and then the Boltzmann equation, whose result our own script scales to the converged plasma energy", "program": "our DFT code", "known_error": "In our tests it gave 0.35 to 1.6 times the measured resistivities of 37 compounds, and typically 0.85 times, but no crystal in those tests has 4f moments."}, "notes": ["The mesh of phonons stands for a supercell 11 Å wide. The electrons' smearing of 0.4 eV, with which the phonons were calculated, can hide a weak charge-density wave. For the sums over the Fermi surface, the phonons and their coupling were interpolated onto a much denser mesh.", "The resistivity that is given without an axis is the inverse of the conductivity's mean over directions, the mean free path is a mean too, and the plasma energy a root mean square.", "Spin fluctuations are left out, and if they are strong here they would add to the resistivity. The 4f moments of Tb, which would scatter the carriers too, are left out.", "In our tests on 20 superconductors, λ in r²SCAN was typically 1.5 times the value inferred from experiment.", "The remaining notes are on the crystal's structure and ground state.", "Tb is calculated as trivalent, with its 4f electrons held in the core, so their moment and levels are left out. Its PAW file is pslibrary's, regenerated with an added f projector that was set by agreement with VASP."], "caution": "Some of these results are doubtful; see the notes after them.", "structure": {"cell": {"a": 3.953, "c": 9.487}, "sites": [["Tb", "2a", 0, 0, 0], ["Ni", "4d", 0, 0.5, 0.25], ["Si", "4e", 0, 0, 0.3718]], "relaxed_in": "r²SCAN", "starting_structure": "a measured one from the Crystallography Open Database"}, "values": {"resistivity_300K_microohm_cm": 17, "resistivity_by_axis_300K_microohm_cm": {"a": 22, "c": 12}, "resistivity_rise_300K_percent_per_K": 0.38, "resistivity_77K_microohm_cm": 2.4, "resistivity_of_8nm_wire_along_best_of_three_axes_300K_microohm_cm": 19, "current_weighted_mean_free_path_300K_nm": 7.0, "drude_lifetime_300K_fs": 11, "electronic_thermal_conductivity_by_wiedemann_franz_300K_W_per_m_K": 43, "plasma_energy_eV": 5.1, "plasma_energy_by_axis_eV": {"a": 4.6, "c": 6.0}, "root_mean_square_fermi_speed_1e6_m_per_s": 0.47, "states_of_both_spins_at_fermi_level_per_eV_per_atom": 0.68, "electron_phonon_coupling_lambda": 0.41, "transport_electron_phonon_coupling": 0.45, "phonon_energy_below_which_half_of_the_transport_coupling_lies_meV": 17, "phonon_energy_below_which_half_of_the_resistivity_at_77K_lies_meV": 15}, "ground_state": {"method": "r²SCAN", "program": "our DFT code", "energy_above_hull_meV_per_atom": 0, "magnetic_order_without_4f_moments": "none"}, "notes_on_the_results": {"notes": ["The density of states is averaged over much less than 0.1 eV, and a mean over that range differs from it.", "In μΩ cm, the resistivity is 1207 times the transport coupling, λ_tr, over the square of the plasma energy in eV, times 0.93 for how fully 300 K excites the phonons, and times 0.87 for the rest: the current favours the states that scatter least, and the bands change within kT of the Fermi level. The rise with temperature and the value at 77 K are by Ziman's formula, which at 77 K lay 10 to 80% above the full Boltzmann equation in our tests.", "The wire is a square one along c, the best of three directions at right angles, whose walls scatter every electron diffusely. Wires in other directions may differ: in our two tests on cubic metals, they gave up to 7% more in NiAl, and about twice as much in ReO₃.", "The mean free path isn't scaled to the converged plasma energy, and its convergence with the mesh for the Fermi surface wasn't checked. With an eighth of the points on the mesh for the Fermi surface, the resistivity comes out within 1%, and the wire's differs by 1%. The full mesh's density of states is within 3% of the converged one. The phonons' own mesh wasn't refined. At q = (0.5, 0, 0.5) in the reciprocal axes of the cell that is given, where a distortion would double the primitive cell, the phonons are merely interpolated, so an instability there could be missed."]}, "run_times": {"this_property": ["Our DFT code, r²SCAN single point, 2 runs (5 atoms): 9 s (128 k-points) and 10 s (1,200 k-points) on 4 vCPUs (Intel Xeon).", "Our DFT code, r²SCAN relaxation (5 atoms, 512 k-points, 5 steps): 13 s on 4 vCPUs (Intel Xeon).", "Our DFT code, r²SCAN DFPT electron–phonon coupling with its ground state, Boltzmann resistivity and Eliashberg equations (5 atoms, 432 k-points, 16-point q-mesh, 8,192-point fine k- and q-mesh): 1.8 h on 16 vCPUs (Intel Xeon).", "Together these used 29 vCPU-hours."]}}